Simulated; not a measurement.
{"formula": "TiPtAl", "space_group": "P-62m", "property": "relaxed structure and formation energy", "method": {"name": "r²SCAN", "program": "dft", "known_error": "On alloys and other crystals with few anions or none in our tests, it missed measured formation enthalpies by 0.05 eV per atom and volumes by 1.5% on average. Its competing phases and elements may have used any of our builds. Put on one zero, their energies agreed within 0.13 meV per atom in nine of ten, but about one magnetic run in fifty ended in another state."}, "notes": ["A learned potential took the relaxation's first steps, and DFT finished it. No distortion of lower symmetry was looked for, except any that an order of spins or orbitals brings, so the crystal may be unstable against one.", "The values with spin–orbit coupling rest on a further run, with no atom moved. All the others leave it out.", "The hull is built from a list of measured and predicted phases of these elements, in the same method. Most of those were relaxed by a learned potential and then loosely by DFT, which in a few left the potential's cell as it was.", "In our tests the cohesive energies of 22 transition metals missed by 0.4 eV per atom on average, and a compound carries its elements' errors in proportion.", "The states at the Fermi level are averaged over about 0.1 eV.", "A label such as Pt1 counts that element's sites, in the structure's order.", "The formation energy is relative to ω-Ti (lower in r²SCAN than its usual form), fcc Pt and fcc Al."], "caution": "Some of these results are doubtful; see the notes after them.", "structure": {"cell": {"a": 6.998, "c": 3.37}, "sites": [["Ti", "3f", 0.3942, 0, 0], ["Pt", "1a", 0, 0, 0], ["Pt", "2d", "1/3", "2/3", 0.5], ["Al", "3g", 0.731, 0, 0.5]], "relaxed_in": "r²SCAN", "before_relaxation": {"source": "a calculated one from the Alexandria database", "space_group": "P-62m", "cell": {"a": 7.075, "c": 3.334}, "sites": [["Ti", "3f", 0.3913, 0, 0], ["Pt", "1a", 0, 0, 0], ["Pt", "2d", "1/3", "2/3", 0.5], ["Al", "3g", 0.7283, 0, 0.5]]}}, "values": {"formation_energy_eV_per_atom": -0.973, "energy_above_hull_meV_per_atom": 21, "cohesive_energy_eV_per_atom": 5.62, "band_gap_eV": 0.0, "states_at_fermi_level_per_eV_per_atom": 0.36, "unenhanced_sommerfeld_coefficient_mJ_per_K2_per_mol_of_atoms": 0.84, "density_g_per_cm3": 9.41, "volume_Å3_per_atom": 15.88, "magnetic_order": "none", "formation_energy_with_spin_orbit_eV_per_atom": -0.972, "band_gap_with_spin_orbit_eV": 0.0, "states_at_fermi_level_with_spin_orbit_per_eV_per_atom": 0.37, "dimensions_of_bonding": 3, "is_polar": false, "nearest_neighbours_Å": {"Pt–Al": 2.53, "Ti–Pt": 2.73}, "neighbours": {"Ti": "5 Pt (4 at 2.73 and 1 at 2.76 Å), 6 Al (2 at 2.90 and 4 at 2.97 Å) and 2 Ti at 3.37 Å", "Pt1": "6 Al at 2.53 Å and 3 Ti at 2.76 Å", "Pt2": "3 Al at 2.59 Å and 6 Ti at 2.73 Å", "Al": "4 Pt (2 at 2.53 and 2 at 2.59 Å) and 6 Ti (2 at 2.90 and 4 at 2.97 Å)"}, "shortest_distances_of_other_pairs_Å": {"Al–Al": 3.26, "Pt–Pt": 3.37}, "lowest_mixture_of_other_formulas": [{"formula": "Ti8Pt7Al15", "space_group": "Imm2", "share_of_atoms": 0.606, "formation_energy_eV_per_atom": -0.88, "structure_is_by_analogy": true}, {"formula": "TiPt", "space_group": "P2_1/m", "share_of_atoms": 0.343, "formation_energy_eV_per_atom": -1.005, "structure_is_by_analogy": true}, {"formula": "Pt2Al3", "space_group": "P-3m1", "share_of_atoms": 0.051, "formation_energy_eV_per_atom": -1.083, "structure_is_from": "the Materials Project"}], "energy_above_that_mixture_meV_per_atom": -39}, "notes_on_the_results": {"notes": ["The crystal lies 21 meV per atom above another structure of this formula, one built by analogy with a form of HfPtAl, in space group P-62c. That structure has a formation energy of −0.994 eV per atom and 15.8 Å³ per atom, and is listed with 18 atoms in its primitive cell. On its own mesh of k-points, that structure's gap is zero in r²SCAN.", "Another structure of this formula, one from the Materials Project in space group P6_3/mmc, lies 12 meV per atom below the crystal.", "The relaxed crystal is itself among the listed phases, one built by analogy with a form of HfPtAl.", "No lower state came from starting with parallel or opposed spins."]}, "run_times": {"relaxation_and_ground_state": ["The learned potential PET-MAD, first guess at the structure, which DFT may not use (9 atoms): 12 s on 4 vCPUs (AMD EPYC).", "r²SCAN single point, 11 runs: from 6 s (9 atoms, 432 k-points, light settings) to 52 s (18 atoms, 150 k-points, spin-polarised, light settings) on 4 vCPUs, summing to 4.2 min.", "r²SCAN single point, 3 runs (18 atoms, spin-polarised, light settings): from 15 s (198 k-points) to 24 s (216 k-points) on 16 vCPUs (AMD EPYC), summing to 61 s.", "r²SCAN relaxation (9 atoms, 297 k-points, 5 steps): 29 s on 4 vCPUs (Intel Xeon).", "r²SCAN relaxation (9 atoms, 735 k-points, 5 steps): 14 s on 16 vCPUs (Intel Xeon).", "r²SCAN single point with band energies (9 atoms, 432 k-points, bands at 158 k-points): 8 s on 16 vCPUs (AMD EPYC).", "r²SCAN single point with density of states (9 atoms, 225 k-points, 1,800-point k-mesh for the density of states): 8 s on 4 vCPUs (AMD EPYC).", "r²SCAN+SOC single point with density of states (9 atoms, 225 k-points, 1,800-point k-mesh for the density of states): 18 s on 16 vCPUs (AMD EPYC).", "Together these used 47 vCPU-minutes."]}}